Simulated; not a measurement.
{"formula": "Mg2PtIn8", "space_group": "P4/mmm", "property": "relaxed structure and formation energy", "method": {"name": "r²SCAN", "program": "dft", "known_error": "On alloys and other crystals with few anions or none in our tests, it missed measured formation enthalpies by 0.05 eV per atom and volumes by 1.5% on average. Its competing phases and elements may have used any of our builds. Put on one zero, their energies agreed within 0.13 meV per atom in nine of ten, but about one magnetic run in fifty ended in another state."}, "notes": ["A learned potential took the relaxation's first steps, and DFT finished it. No distortion of lower symmetry was looked for, except any that an order of spins or orbitals brings, so the crystal may be unstable against one.", "The hull is built from a list of measured and predicted phases of these elements, in the same method. Most of those were relaxed by a learned potential and then loosely by DFT, which in a few left the potential's cell as it was.", "In our tests the cohesive energies of 22 transition metals missed by 0.4 eV per atom on average, and a compound carries its elements' errors in proportion.", "The states at the Fermi level are averaged over about 0.1 eV.", "A label such as In1 counts that element's sites, in the structure's order.", "The formation energy is relative to hcp Mg, fcc Pt and tetragonal In.", "Our list of phases has no other structure of this formula, so none was compared."], "structure": {"cell": {"a": 4.584, "c": 12.316}, "sites": [["Mg", "2g", 0, 0, 0.3175], ["Pt", "1a", 0, 0, 0], ["In", "2e", 0, 0.5, 0.5], ["In", "2h", 0.5, 0.5, 0.3068], ["In", "4i", 0, 0.5, 0.1292]], "relaxed_in": "r²SCAN", "before_relaxation": {"source": "a guess, made by putting other elements into a known structure and scaling its cell", "space_group": "P4/mmm", "cell": {"a": 4.714, "c": 12.063}, "sites": [["Mg", "2g", 0, 0, 0.3156], ["Pt", "1a", 0, 0, 0], ["In", "2e", 0, 0.5, 0.5], ["In", "2h", 0.5, 0.5, 0.3114], ["In", "4i", 0, 0.5, 0.1301]]}}, "values": {"formation_energy_eV_per_atom": -0.178, "energy_above_hull_meV_per_atom": 70, "cohesive_energy_eV_per_atom": 2.75, "band_gap_eV": 0.0, "states_at_fermi_level_per_eV_per_atom": 0.37, "unenhanced_sommerfeld_coefficient_mJ_per_K2_per_mol_of_atoms": 0.86, "density_g_per_cm3": 7.46, "volume_Å3_per_atom": 23.53, "magnetic_order": "none", "formation_energy_with_spin_orbit_eV_per_atom": -0.174, "band_gap_with_spin_orbit_eV": 0.0, "states_at_fermi_level_with_spin_orbit_per_eV_per_atom": 0.36, "dimensions_of_bonding": 3, "is_polar": false, "nearest_neighbours_Å": {"Pt–In": 2.79, "In–In": 3.17, "Mg–In": 3.21}, "neighbours": {"Mg": "12 In (4 at 3.21, 4 at 3.24 and 4 at 3.26 Å) [cuboctahedron]", "Pt": "8 In at 2.79 Å [cube]", "In1": "4 Mg at 3.21 Å and 8 In (4 at 3.24 and 4 at 3.30 Å) [cuboctahedron]", "In2": "8 In (4 at 3.17 and 4 at 3.30 Å) and 4 Mg at 3.24 Å [cuboctahedron]", "In3": "2 Pt at 2.79 Å (110° apart), 7 In (2 at 3.17, 1 at 3.18 and 4 at 3.24 Å) and 2 Mg at 3.26 Å"}, "shortest_distances_of_other_pairs_Å": {"Mg–Pt": 3.91}, "lowest_mixture_of_other_formulas": [{"formula": "In", "space_group": "Cmce", "share_of_atoms": 0.557, "formation_energy_eV_per_atom": -0.019, "lies_below_the_elements_reference": true, "structure_is_by_analogy": true}, {"formula": "Mg7Pt4In5", "space_group": "P-6m2", "share_of_atoms": 0.364, "formation_energy_eV_per_atom": -0.631, "structure_is_from": "our own calculations"}, {"formula": "Mg2In5", "space_group": "P4/mbm", "share_of_atoms": 0.08, "formation_energy_eV_per_atom": -0.096, "structure_is_by_analogy": true}], "energy_above_that_mixture_meV_per_atom": 70}, "notes_on_the_results": {"notes": ["The values with spin–orbit coupling rest on a further run, with no atom moved. All the others leave it out. The coupling's change in the states at the Fermi level is only rough, above all near a band's edge, since its tetrahedra aren't corrected for the bands' curvature.", "No moments survive from a start with parallel spins."]}, "run_times": {"relaxation_and_ground_state": ["The learned potential PET-MAD, first guess at the structure, which DFT may not use (11 atoms): 12 s on 4 vCPUs (AMD EPYC).", "r²SCAN single point, 4 runs (11 atoms): from 10 s (128 k-points, light settings) to 16 s (128 k-points, spin-polarised, light settings) on 4 vCPUs (AMD EPYC), summing to 56 s.", "r²SCAN relaxation (11 atoms, 144 k-points, 4 steps): 7 s on 16 vCPUs (Intel Xeon).", "r²SCAN single point with band energies (11 atoms, 196 k-points, bands at 101 k-points): 13 s on 16 vCPUs (AMD EPYC).", "r²SCAN single point with density of states (11 atoms, 147 k-points, 1,176-point k-mesh for the density of states): 10 s on 16 vCPUs (AMD EPYC).", "r²SCAN+SOC single point with density of states (11 atoms, 147 k-points, 1,176-point k-mesh for the density of states): 32 s on 16 vCPUs (AMD EPYC).", "Together these used 21 vCPU-minutes."]}}